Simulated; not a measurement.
{"formula": "La3Mg2Au3Sn", "space_group": "Amm2", "property": "surface energy and work function", "of": {"face": "(0 0 1)", "terminations": ["Sn, with 2 La at 0.24 Å beneath it as cut", "2 Mg, with Au at 0.72 Å beneath it as cut"]}, "method": {"name": "r²SCAN on a slab", "program": "dft", "known_error": "In our r²SCAN tests, work functions were 0.2 eV too low on average and up to 0.7 (37 faces of 16 crystals), and five elements' mean surface energies within 21% of measurement; compounds' are untested."}, "notes": ["The surface stress is rough: in our test on one face of a metal, it went from 0.8 to 1.9 N/m with the mesh and the thickness.", "The cut breaks 13.8 La–Mg (3.50 to 3.60 Å), 8.7 La–Au (3.12 to 3.27 Å), 3.5 Au–Sn (3.15 Å), 3.5 La–La (3.96 Å), 3.5 La–Sn (3.45 Å) and 3.5 Mg–Au (2.99 Å) bonds per nm², for the two new faces together.", "The slab's two sides differ, so its energy and stress are their means, and any pair of numbers is in the order of the terminations.", "The slab is bare and stoichiometric. A learned potential (PET-OMat) chose its cut and starting positions, from which r²SCAN relaxed it, with its middle held. A reconstruction may have been missed, and no other thickness was tried.", "The values leave out spin–orbit coupling."], "values": {"mean_surface_energy_J_per_m2": 0.87, "work_function_eV": [2.83, 3.41], "mean_tensile_surface_stress_averaged_over_directions_N_per_m": 0.9, "outer_atoms_move_out_from_slab_middle_A": [{"Sn": -0.12}, {"Mg": -0.09}]}, "structure": {"cell": {"a": 4.36, "b": 13.253, "c": 7.892}, "sites": [["La", "2a", 0, 0, 0], ["La", "4d", 0, 0.2023, 0.3694], ["Mg", "4e", 0.5, 0.119, 0.6966], ["Au", "2a", 0, 0, 0.6049], ["Au", "4e", 0.5, 0.1722, 0.0642], ["Sn", "2b", 0.5, 0, 0.3395]], "relaxed_in": "r²SCAN", "starting_structure": "a guess, made by putting other elements into another crystal's structure, and relaxing or resizing it with learned potentials", "slab": {"atoms": 27, "thickness_A": 11.8, "surface_cell": {"a": 4.36, "b": 13.25, "gamma": 90.0}}}, "ground_state": {"method": "r²SCAN", "program": "dft", "energy_above_hull_meV_per_atom": 0, "magnetic_order": "none"}, "notes_on_the_results": {"notes": ["Another cut of this face gives 0.9 J/m², as the mean of its two sides."]}, "run_times": {"this_property": ["The learned potential PET-OMat, first guess at the structure, which DFT may not use (9 atoms): 14 s on 4 vCPUs (AMD EPYC).", "The learned potential PET-OMat, screening and relaxations of candidate slabs, 4 runs (at most 112 atoms): from 38 s (1 face) to 2.9 min (12 faces) on 16 vCPUs, summing to 5.5 min.", "r²SCAN relaxation in a fixed cell, 6 runs (cell with vacuum): from 24 s (18 atoms, 45 k-points, 5 steps) to 82 s (36 atoms, 27 k-points, 5 steps) on 16 vCPUs (AMD EPYC), summing to 5.0 min.", "r²SCAN single point, 11 runs: from 25 s (9 atoms, 1,105 k-points) to 3.6 min (36 atoms, 52 k-points, cell with vacuum) on 16 vCPUs, summing to 15 min.", "Together these used 6.9 vCPU-hours.", "These runs were for 6 cuts of its faces together."]}}